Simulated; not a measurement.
{"formula": "Ag2As3Se6", "space_group": "C2/m", "property": "relaxed structure and formation energy", "method": {"name": "r²SCAN", "program": "dft", "known_error": "On compounds other than oxides and halides in our tests, it missed measured formation enthalpies by 0.06 eV per atom and volumes by 1.6% on average. Its competing phases and elements may have used any of our builds. Put on one zero, their energies agreed within 0.13 meV per atom in nine of ten, but about one magnetic run in fifty ended in another state."}, "notes": ["A learned potential took the relaxation's first steps, and DFT finished it. No distortion of lower symmetry was looked for, except any that an order of spins or orbitals brings, so the crystal may be unstable against one.", "The hull is built from a list of measured and predicted phases of these elements, in the same method. Most of those were relaxed by a learned potential and then loosely by DFT, which in a few left the potential's cell as it was.", "In our tests the cohesive energies of 22 transition metals missed by 0.4 eV per atom on average, and a compound carries its elements' errors in proportion.", "The states at the Fermi level are averaged over about 0.1 eV.", "A label such as As1 counts that element's sites, in the structure's order.", "The formation energy is relative to fcc Ag, black As (not its usual form) and trigonal Se.", "Our list of phases has no other structure of this formula, so none was compared."], "structure": {"cell": {"a": 6.598, "b": 11.46, "c": 6.927, "beta": 109.12}, "sites": [["Ag", "4g", 0, 0.1645, 0], ["As", "2c", 0, 0, 0.5], ["As", "4h", 0, 0.3292, 0.5], ["Se", "4i", 0.25, 0, 0.2605], ["Se", "8j", 0.2462, 0.1682, 0.7362]], "relaxed_in": "r²SCAN", "before_relaxation": {"source": "a calculated one from the Alexandria database", "space_group": "C2/m", "cell": {"a": 6.648, "b": 11.515, "c": 7.02, "beta": 109.22}, "sites": [["Ag", "4g", 0, 0.1649, 0], ["As", "2c", 0, 0, 0.5], ["As", "4h", 0, 0.3292, 0.5], ["Se", "4i", 0.2476, 0, 0.2613], ["Se", "8j", 0.2463, 0.1687, 0.735]]}}, "values": {"formation_energy_eV_per_atom": -0.08, "energy_above_hull_meV_per_atom": 62, "cohesive_energy_eV_per_atom": 2.76, "band_gap_eV": 0.0, "states_at_fermi_level_per_eV_per_atom": 0.36, "unenhanced_sommerfeld_coefficient_mJ_per_K2_per_mol_of_atoms": 0.85, "density_g_per_cm3": 6.14, "volume_Å3_per_atom": 22.49, "magnetic_order": "none", "dimensions_of_bonding": 3, "is_polar": false, "nearest_neighbours_Å": {"As–Se": 2.64, "Ag–Se": 2.75}, "neighbours": {"Ag": "6 Se (2 at 2.75, 2 at 2.79 and 2 at 2.82 Å) [AgSe₆ octahedron, angles 85 to 95°]", "As1": "6 Se at 2.70 Å [AsSe₆ octahedron]", "As2": "6 Se (2 at 2.64, 2 at 2.70 and 2 at 2.74 Å) [AsSe₆ octahedron]", "Se1": "3 As (1 at 2.70 and 2 at 2.74 Å) and 2 Ag at 2.75 Å", "Se2": "3 As (1 at 2.64 and 2 at 2.70 Å) and 2 Ag at 2.79 and 2.82 Å"}, "shortest_distances_of_other_pairs_Å": {"Ag–Ag": 3.77}, "lowest_mixture_of_other_formulas": [{"formula": "AgAsSe2", "space_group": "R-3", "share_of_atoms": 0.606, "formation_energy_eV_per_atom": -0.152, "structure_is_by_analogy": true}, {"formula": "As2Se3", "space_group": "P2_1/c", "share_of_atoms": 0.303, "formation_energy_eV_per_atom": -0.141, "structure_is_from": "the Materials Project"}, {"formula": "AgSe2", "space_group": "Pnnm", "share_of_atoms": 0.091, "formation_energy_eV_per_atom": -0.088, "structure_is_by_analogy": true}], "energy_above_that_mixture_meV_per_atom": 62}, "notes_on_the_results": {"notes": ["Through its 6 Se, Ag shares edges with 3 Ag and 6 As, and corners with 6 As. Through its 6 Se, each As shares edges with 4 Ag and 6 As, and corners with 4 Ag.", "The relaxed crystal is itself among the listed phases, one from Alexandria.", "No lower state came from starting with parallel spins."]}, "run_times": {"relaxation_and_ground_state": ["The learned potential PET-MAD, first guess at the structure, which DFT may not use (11 atoms): 12 s on 4 vCPUs (AMD EPYC).", "r²SCAN single point, 2 runs (11 atoms): 11 s (32 k-points, spin-polarised) and 17 s (135 k-points, light settings) on 4 vCPUs (AMD EPYC).", "r²SCAN single point, 3 runs (11 atoms): from 10 s (135 k-points, spin-polarised, light settings) to 19 s (448 k-points) on 16 vCPUs (AMD EPYC), summing to 41 s.", "r²SCAN relaxation, 2 runs (11 atoms, 5 steps): 14 s (180 k-points) and 28 s (448 k-points) on 16 vCPUs (AMD EPYC).", "r²SCAN single point with band energies (11 atoms, 192 k-points, bands at 272 k-points): 17 s on 16 vCPUs (AMD EPYC).", "Together these used 29 vCPU-minutes."]}}